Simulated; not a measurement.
{"formula": "CsTlZnF4", "space_group": "P2_1/m", "property": "relaxed structure and formation energy", "method": {"name": "r²SCAN", "program": "our DFT code", "known_error": "On oxides and halides in our tests, it missed measured formation enthalpies by 0.07 eV per atom and volumes by 1% on average. Its competing phases and elements may have used any of our builds. Put on one zero, their energies agreed within 0.13 meV per atom in nine of ten, but about one magnetic run in fifty ended in another state."}, "notes": ["The values with spin–orbit coupling rest on a further run, with no atom moved. All the others leave it out. In our tests on six compounds, our DFT code and VASP differed by 0.01 eV per atom on average in the coupling's effect on the formation energy.", "The hull is built from a list of measured and predicted phases of these elements, in the same method. Most of those were relaxed by a learned potential and then loosely by DFT, which in a few left the potential's cell as it was.", "Without spin–orbit coupling, which lowers free atoms of Tl, Pb, Bi and Po, the cohesive energy is too high.", "A label such as F1 counts that element's sites, in the structure's order.", "The formation energy is relative to bcc Cs, hcp Tl, hcp Zn and F₂ molecules.", "Our list of phases has no other structure of this formula, so none was compared.", "Without spin–orbit coupling, the gap in r²SCAN of a halide of Tl or Pb is typically about 10% too narrow.", "With spin–orbit coupling a gap in r²SCAN is usually too narrow, so it needn't be nearer the real one than the gap without."], "structure": {"cell": {"a": 5.637, "b": 6.234, "c": 8.197, "beta": 103.51}, "sites": [["Cs", "2e", 0.193, 0.25, 0.1069], ["Tl", "2e", 0.8243, 0.25, 0.4788], ["Zn", "2e", 0.4163, 0.25, 0.7252], ["F", "2e", 0.3618, 0.25, 0.4833], ["F", "2e", 0.757, 0.25, 0.8123], ["F", "4f", 0.2749, -0.0041, 0.7862]], "relaxed_in": "r²SCAN", "before_relaxation": {"source": "a calculated one from the Alexandria database", "space_group": "P2_1/m", "cell": {"a": 5.897, "b": 6.486, "c": 8.323, "beta": 105.47}, "sites": [["Cs", "2e", 0.2166, 0.25, 0.092], ["Tl", "2e", 0.8263, 0.25, 0.4722], ["Zn", "2e", 0.4368, 0.25, 0.7137], ["F", "2e", 0.3721, 0.25, 0.471], ["F", "2e", 0.7713, 0.25, 0.8094], ["F", "4f", 0.3004, 0.0041, 0.7807]]}}, "values": {"formation_energy_eV_per_atom": -2.471, "energy_above_hull_meV_per_atom": 65, "cohesive_energy_eV_per_atom": 3.58, "band_gap_eV": 4.03, "gap_is_direct": false, "least_direct_gap_eV": 4.05, "density_g_per_cm3": 5.68, "volume_Å3_per_atom": 20.01, "magnetic_order": "none", "formation_energy_with_spin_orbit_eV_per_atom": -2.444, "band_gap_with_spin_orbit_eV": 3.84, "least_direct_gap_with_spin_orbit_eV": 3.86, "dimensions_of_bonding": 3, "is_polar": false, "nearest_neighbours_Å": {"Zn–F": 1.89, "Tl–F": 2.61, "Cs–F": 3.01}, "neighbours": {"Cs": "10 F at 3.01 to 3.34 Å", "Tl": "5 F at 2.61 to 3.02 Å [2 more F at 3.33 Å]", "Zn": "4 F (3 at 1.89 and 1 at 1.93 Å) [ZnF₄ tetrahedron, angles 107 to 114°]", "F1": "1 Zn at 1.93 Å, 2 Tl at 2.62 and 3.02 Å and 1 Cs at 3.01 Å", "F2": "1 Zn at 1.89 Å, 1 Tl at 2.85 Å and 3 Cs (1 at 3.02 and 2 at 3.19 Å)", "F3": "1 Zn at 1.89 Å, 1 Tl at 2.61 Å (Zn–F–Tl 107°) and 3 Cs (1 at 3.19, 1 at 3.30 and 1 at 3.34 Å)"}, "shortest_distances_of_other_pairs_Å": {"Tl–Zn": 3.4, "Cs–Zn": 3.64, "Tl–Tl": 3.67, "Cs–Cs": 3.97}, "lowest_mixture_of_other_formulas": [{"formula": "Cs4Zn3F10", "space_group": "Cmce", "share_of_atoms": 0.607, "formation_energy_eV_per_atom": -2.819, "structure_is_from": "the Materials Project"}, {"formula": "Tl2ZnF4", "space_group": "I4/mmm", "share_of_atoms": 0.25, "formation_energy_eV_per_atom": -2.221, "structure_is_from": "OQMD"}, {"formula": "TlF", "space_group": "Pbcm", "share_of_atoms": 0.143, "formation_energy_eV_per_atom": -1.882, "structure_is_from": "the Materials Project"}], "energy_above_that_mixture_meV_per_atom": 65}, "notes_on_the_results": {"notes": ["DFT reaches this structure both by itself and after a learned potential has taken the relaxation's first steps. No distortion of lower symmetry was looked for, except any that an order of spins or orbitals brings, so the crystal may be unstable against one.", "Through its 5 F, Tl shares an edge with 1 Zn, and corners with 2 Tl (Tl–F–Tl 179°) and 3 Zn. Through its 4 F, Zn shares an edge with 1 Tl, and corners with 3 Tl. That count leaves out Cs.", "No moments survive from a start with parallel spins.", "The band gap is indirect, from a point near k = (0.5, 0.2, −0.5) to a point near k = (0.5, 0.3, 0). The least direct gap lies at a point near k = (0.5, 0.3, 0). Here k is in the reciprocal axes of the conventional cell."]}, "run_times": {"relaxation_and_ground_state": ["The learned potential PET-MAD, first guess at the structure, which DFT may not use (14 atoms): 13 s on 4 vCPUs (Intel Xeon).", "Our DFT code, r²SCAN single point, 3 runs (14 atoms): from 8 s (24 k-points) to 27 s (36 k-points, spin-polarised) on 4 vCPUs (Intel Xeon), summing to 50 s.", "Our DFT code, r²SCAN single point (14 atoms, 150 k-points): 9 s on 16 vCPUs (Intel Xeon).", "Our DFT code, r²SCAN relaxation (14 atoms, 36 k-points, 5 steps): 12 s on 16 vCPUs (Intel Xeon).", "Our DFT code, r²SCAN relaxation (14 atoms, 24 k-points, 7 steps): 17 s on 4 vCPUs (Intel Xeon).", "Our DFT code, r²SCAN single point with band energies (14 atoms, 36 k-points, bands at 100 k-points): 9 s on 16 vCPUs (Intel Xeon).", "Our DFT code, r²SCAN single point with band energies (14 atoms, 36 k-points, bands at 34 k-points): 17 s on 4 vCPUs (Intel Xeon).", "Our DFT code, r²SCAN+SOC single point with band energies, 2 runs (14 atoms, 24 k-points): 16 s (with a search for the band edges over many further k-points) and 21 s (bands at 16 k-points) on 16 vCPUs (Intel Xeon).", "Together these used 24 vCPU-minutes."]}}